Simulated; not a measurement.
{"formula": "Hf3TaZn2", "space_group": "P4/mmm", "property": "relaxed structure and formation energy", "method": {"name": "r²SCAN", "program": "dft", "known_error": "On alloys and other crystals with few anions or none in our tests, it missed measured formation enthalpies by 0.05 eV per atom and volumes by 1.5% on average. Its competing phases and elements may have used any of our builds. Put on one zero, their energies agreed within 0.13 meV per atom in nine of ten, but about one magnetic run in fifty ended in another state."}, "notes": ["A learned potential took the relaxation's first steps, and DFT finished it. No distortion of lower symmetry was looked for, except any that an order of spins or orbitals brings, so the crystal may be unstable against one.", "The values with spin–orbit coupling rest on a further run, with no atom moved. All the others leave it out.", "The hull is built from a list of measured and predicted phases of these elements, in the same method. Most of those were relaxed by a learned potential and then loosely by DFT, which in a few left the potential's cell as it was.", "In our tests the cohesive energies of 22 transition metals missed by 0.4 eV per atom on average, and a compound carries its elements' errors in proportion.", "The states at the Fermi level are averaged over about 0.1 eV.", "A label such as Hf1 counts that element's sites, in the structure's order.", "The formation energy is relative to hcp Hf, bcc Ta and hcp Zn.", "Our list of phases has no other structure of this formula, so none was compared."], "structure": {"cell": {"a": 3.261, "c": 10.52}, "sites": [["Hf", "1a", 0, 0, 0], ["Hf", "2g", 0, 0, 0.3235], ["Ta", "1d", 0.5, 0.5, 0.5], ["Zn", "2h", 0.5, 0.5, 0.16]], "relaxed_in": "r²SCAN", "before_relaxation": {"source": "a calculated one from the Alexandria database", "space_group": "P4/mmm", "cell": {"a": 3.318, "c": 10.317}, "sites": [["Hf", "1a", 0, 0, 0], ["Hf", "2g", 0, 0, 0.3274], ["Ta", "1d", 0.5, 0.5, 0.5], ["Zn", "2h", 0.5, 0.5, 0.1613]]}}, "values": {"formation_energy_eV_per_atom": -0.126, "energy_above_hull_meV_per_atom": 59, "cohesive_energy_eV_per_atom": 5.12, "band_gap_eV": 0.0, "states_at_fermi_level_per_eV_per_atom": 0.72, "unenhanced_sommerfeld_coefficient_mJ_per_K2_per_mol_of_atoms": 1.69, "density_g_per_cm3": 12.57, "volume_Å3_per_atom": 18.65, "magnetic_order": "none", "formation_energy_with_spin_orbit_eV_per_atom": -0.127, "band_gap_with_spin_orbit_eV": 0.0, "states_at_fermi_level_with_spin_orbit_per_eV_per_atom": 0.72, "dimensions_of_bonding": 3, "is_polar": false, "nearest_neighbours_Å": {"Hf–Zn": 2.86, "Hf–Ta": 2.96}, "neighbours": {"Hf1": "8 Zn at 2.86 Å and 6 Hf (4 at 3.26 and 2 at 3.40 Å)", "Hf2": "4 Zn at 2.88 Å, 4 Ta at 2.96 Å and 6 Hf (4 at 3.26, 1 at 3.40 and 1 at 3.71 Å)", "Ta": "8 Hf at 2.96 Å and 4 Ta at 3.26 Å", "Zn": "8 Hf (4 at 2.86 and 4 at 2.88 Å) and 4 Zn at 3.26 Å"}, "shortest_distances_of_other_pairs_Å": {"Ta–Zn": 3.58}, "lowest_mixture_of_other_formulas": [{"formula": "Hf2Zn", "space_group": "I4/mmm", "share_of_atoms": 0.562, "formation_energy_eV_per_atom": -0.202, "structure_is_from": "the Materials Project"}, {"formula": "Hf6Zn7", "space_group": "R-3m", "share_of_atoms": 0.271, "formation_energy_eV_per_atom": -0.256, "structure_is_from": "OQMD"}, {"formula": "Ta", "space_group": "P-42_1m", "share_of_atoms": 0.167, "formation_energy_eV_per_atom": -0.01, "lies_below_the_elements_reference": true, "structure_is_from": "the Materials Project"}], "energy_above_that_mixture_meV_per_atom": 59}, "notes_on_the_results": {"notes": ["No lower state came from starting with parallel or opposed spins."]}, "run_times": {"relaxation_and_ground_state": ["The learned potential PET-MAD, first guess at the structure, which DFT may not use (6 atoms): 10 s on 4 vCPUs (Intel Xeon).", "r²SCAN single point, 10 runs: from 7 s (6 atoms, 288 k-points, light settings) to 26 s (12 atoms, 144 k-points, spin-polarised, light settings) on 4 vCPUs (AMD EPYC), summing to 2.7 min.", "r²SCAN relaxation (6 atoms, 324 k-points, 5 steps): 14 s on 4 vCPUs (AMD EPYC).", "r²SCAN single point with band energies (6 atoms, 392 k-points, bands at 196 k-points): 19 s on 4 vCPUs (AMD EPYC).", "r²SCAN single point with density of states (6 atoms, 243 k-points, 1,944-point k-mesh for the density of states): 14 s on 4 vCPUs (AMD EPYC).", "r²SCAN+SOC single point with density of states (6 atoms, 243 k-points, 1,944-point k-mesh for the density of states): 22 s on 16 vCPUs (AMD EPYC).", "Together these used 21 vCPU-minutes."]}}